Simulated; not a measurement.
{"formula": "ScZrZn2", "space_group": "P4/mmm", "property": "relaxed structure and formation energy", "method": {"name": "r²SCAN", "program": "dft", "known_error": "On alloys and other crystals with few anions or none in our tests, it missed measured formation enthalpies by 0.05 eV per atom and volumes by 1.5% on average. Its competing phases and elements may have used any of our builds. Put on one zero, their energies agreed within 0.13 meV per atom in nine of ten, but about one magnetic run in fifty ended in another state."}, "notes": ["A learned potential took the relaxation's first steps, and DFT finished it. No distortion of lower symmetry was looked for, except any that an order of spins or orbitals brings, so the crystal may be unstable against one.", "The hull is built from a list of measured and predicted phases of these elements, in the same method. Most of those were relaxed by a learned potential and then loosely by DFT, which in a few left the potential's cell as it was.", "In our tests the cohesive energies of 22 transition metals missed by 0.4 eV per atom on average, and a compound carries its elements' errors in proportion.", "The states at the Fermi level are averaged over about 0.1 eV.", "The formation energy is relative to hcp Sc (ferromagnetic in r²SCAN, unlike the real metal; the moments lower that metal by about 40 meV per Sc atom), ω-Zr (lower in r²SCAN than its usual form) and hcp Zn.", "Our list of phases has no other structure of this formula, so none was compared."], "caution": "Some of these results are doubtful; see the notes after them.", "values": {"formation_energy_eV_per_atom": -0.357, "energy_above_hull_meV_per_atom": 7, "cohesive_energy_eV_per_atom": 3.52, "band_gap_eV": 0.0, "states_at_fermi_level_per_eV_per_atom": 0.61, "unenhanced_sommerfeld_coefficient_mJ_per_K2_per_mol_of_atoms": 1.45, "density_g_per_cm3": 6.03, "volume_Å3_per_atom": 18.39, "magnetic_order": "ferromagnetic", "kind_of_order_is_decided_in_this_method": false, "net_moment_μB_per_formula_unit": 0.45, "dimensions_of_bonding": 3, "is_polar": false, "nearest_neighbours_Å": {"Sc–Zn": 2.85, "Zr–Zn": 2.91}, "neighbours": {"Sc": "8 Zn at 2.85 Å, 4 Sc at 3.29 Å and 2 Zr at 3.39 Å", "Zr": "8 Zn at 2.91 Å, 4 Zr at 3.29 Å and 2 Sc at 3.39 Å", "Zn": "4 Sc at 2.85 Å, 4 Zr at 2.91 Å and 5 Zn at 3.29 Å"}, "lowest_mixture_of_other_formulas": [{"formula": "ScZn", "space_group": "Pm-3m", "share_of_atoms": 0.5, "formation_energy_eV_per_atom": -0.407, "structure_is_from": "the Materials Project"}, {"formula": "ZrZn", "space_group": "Pm-3m", "share_of_atoms": 0.5, "formation_energy_eV_per_atom": -0.322, "structure_is_from": "the Materials Project"}], "energy_above_that_mixture_meV_per_atom": 7}, "structure": {"cell": {"a": 3.295, "c": 6.776}, "sites": [["Sc", "1a", 0, 0, 0], ["Zr", "1b", 0, 0, 0.5], ["Zn", "2h", 0.5, 0.5, 0.243]], "relaxed_in": "r²SCAN", "before_relaxation": {"source": "a calculated one from the Alexandria database", "space_group": "P4/mmm", "cell": {"a": 3.306, "c": 6.839}, "sites": [["Sc", "1a", 0, 0, 0], ["Zr", "1b", 0, 0, 0.5], ["Zn", "2h", 0.5, 0.5, 0.2431]]}}, "notes_on_the_results": {"notes": ["The relaxed crystal is itself among the listed phases, one from Alexandria.", "The magnetic order is undecided, since the lowest states are too close to rank with confidence. DFT often gives a metal weak moments that the real one lacks, so this one's may not be real."]}, "run_times": {"relaxation_and_ground_state": ["The learned potential PET-MAD, first guess at the structure, which DFT may not use (4 atoms): 15 s on 4 vCPUs (AMD EPYC).", "r²SCAN single point, 10 runs: from 5 s (4 atoms, 432 k-points, light settings) to 47 s (8 atoms, 256 k-points, spin-polarised, light settings) on 4 vCPUs (AMD EPYC), summing to 2.3 min.", "r²SCAN single point, 2 runs (spin-polarised): 17 s (16 atoms, 108 k-points, light settings) and 21 s (8 atoms, 1,372 k-points) on 16 vCPUs (AMD EPYC).", "r²SCAN relaxation (4 atoms, 486 k-points, spin-polarised, 4 steps): 15 s on 4 vCPUs (AMD EPYC).", "r²SCAN relaxation, 2 runs (spin-polarised): 13 s (4 atoms, 2,744 k-points, 5 steps) and 24 s (8 atoms, 1,372 k-points, 4 steps) on 16 vCPUs (AMD EPYC).", "r²SCAN single point with band energies (4 atoms, 2,744 k-points, bands at 269 k-points, spin-polarised): 10 s on 16 vCPUs (AMD EPYC).", "Together these used 34 vCPU-minutes."]}}